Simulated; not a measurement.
{"formula": "AgVF5", "space_group": "C2/c", "property": "a calculation that gave no result", "of": {"calculation": "magnetocrystalline anisotropy", "settings": {"functional": "r2SCAN", "self-consistent": false}}, "method": {"name": "magnetocrystalline anisotropy, for the crystal as relaxed in r²SCAN+U (U = 1 eV on V)", "program": "dft"}, "notes": ["The remaining notes are on the crystal's structure and ground state.", "In our tests on five chlorides and bromides, the gap in r²SCAN with a U was up to 1.5 eV too narrow. We have tested no fluoride, whose gap may be several eV too narrow.", "r²SCAN+U can choose the wrong magnetic order, or give one to a crystal that really has none.", "A U can give moments to a compound with one d electron that really has none, as it does the metal SrVO₃, and VO₂, whose ions really pair."], "structure": {"cell": {"a": 7.625, "b": 8.066, "c": 7.473, "beta": 118.1}, "sites": [["Ag", "4a", 0, 0, 0], ["V", "4b", 0, 0.5, 0], ["F", "4e", 0, 0.4363, 0.25], ["F", "8f", 0.0462, 0.2913, 0.9612], ["F", "8f", 0.2265, 0.0378, 0.3585]], "relaxed_in": "r²SCAN+U (U = 1 eV on V)", "starting_structure": "a guess, made by putting other elements into another crystal's structure, and relaxing or resizing it with learned potentials"}, "ground_state": {"method": "r²SCAN+U", "program": "dft", "energy_above_hull_meV_per_atom": 0, "magnetic_order": "antiferromagnetic"}, "notes_on_the_results": {"notes": ["The anisotropy is not settled, since second variation couldn't be solved, and self-consistent runs alone aren't made for an order of so low a symmetry. The finest k-mesh has 100 points, with a smearing of 0.05 eV."]}, "run_times": {"this_calculation": ["r²SCAN single point with force-theorem magnetic anisotropy, stopped by an error (14 atoms, 100 k-points, spin-polarised): 53 s on 16 vCPUs (AMD EPYC).", "r²SCAN single point (14 atoms, 100 k-points, spin-polarised): 30 s on 16 vCPUs (AMD EPYC).", "pymatgen, Ewald sums of magnetic dipoles: 1 s on 4 vCPUs (AMD EPYC).", "Together these used 22 vCPU-minutes."]}}